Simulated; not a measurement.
{"formula": "Nd5As4O12Cl3", "space_group": "P2/c", "property": "refractive index and optical absorption", "method": {"name": "r²SCAN by independent particles, moved to HSE06's gap, without excitons, local fields, phonons or spin–orbit coupling", "program": "our DFT code", "known_error": "We have no test with 4f electrons held in the core, and in our tests on 54 other crystals with direct gaps over 1.2 eV, it missed the refractive index measured below the gap by 3% on average."}, "notes": ["The 4f electrons of Nd are held in the core, so every transition from or to them is missing, and the real crystal can absorb light below these onsets.", "The remaining notes are on the crystal's structure and ground state.", "Nd is calculated as trivalent, with its 4f electrons held in the core, so their moment and levels are left out. Its PAW file is pslibrary's, regenerated with an added f projector that was set by agreement with VASP.", "The gap in r²SCAN is usually too narrow, but the 4f levels that are left out, above all Pr's and Tb's, can really lie inside a wide gap, and make the real one narrower still."], "structure": {"cell": {"a": 10.289, "b": 5.442, "c": 16.91, "beta": 123.94}, "sites": [["Nd", "2e", 0, 0.2093, 0.25], ["Nd", "4g", 0.0043, 0.263, 0.5852], ["Nd", "4g", 0.3419, 0.2443, 0.5336], ["As", "4g", 0.2564, 0.263, 0.1494], ["As", "4g", 0.2706, 0.2383, 0.8618], ["O", "4g", 0.0908, 0.3207, 0.1527], ["O", "4g", 0.1382, 0.1563, 0.7431], ["O", "4g", 0.1746, 0.0131, 0.0641], ["O", "4g", 0.1809, 0.4917, 0.8792], ["O", "4g", 0.1862, 0.4992, 0.0558], ["O", "4g", 0.1914, 0.0144, 0.9031], ["Cl", "2f", 0.5, 0.7546, 0.25], ["Cl", "4g", 0.4946, 0.2544, 0.4181]], "relaxed_in": "r²SCAN", "starting_structure": "a calculated one from the Materials Project"}, "values": {"refractive_index_at_long_wavelengths": 1.98, "electronic_permittivity": 3.93, "refractive_index_at_589_nm": 2.02, "refractive_index_at_589_nm_by_polarisation": {"nearly perpendicular to the bc plane": 1.99, "along b": 2.03, "at 3° from c": 2.04}, "birefringence_at_long_wavelengths": 0.049, "birefringence_at_589_nm": 0.052, "abbe_number": 34, "onset_of_direct_absorption_at_1_per_μm_eV": 5.11, "onset_above_band_gap_eV": 0.12, "onset_of_direct_absorption_at_10_per_μm_eV": 5.32, "direct_absorption_at_589_nm_per_μm": 0, "efficiency_of_an_ideal_solar_cell_0.5_μm_thick_by_direct_absorption_percent": 0.0}, "ground_state": {"method": "r²SCAN", "program": "our DFT code", "energy_above_hull_meV_per_atom": 0, "magnetic_order_without_4f_moments": "none"}, "notes_on_the_results": {"notes": ["Every transition is moved up by 0.81 eV, which makes the least direct gap 5.07 eV, as in HSE06. The band gap in HSE06 is 4.99 eV, and without phonons nothing is absorbed between the two.", "The transition across r²SCAN's least direct gap, at Γ, is forbidden or nearly so: its Kane energy 2|p|²/m is under 0.01 eV. The first transition at that point whose mean Kane energy is 1 eV or more lies 0.19 eV higher.", "Some polarisation reaches 1 per μm at 5.09 eV, and at 5.20 eV all of them do, a spread of 0.11 eV. The first polarisation lies along b and the last at 55° from a, 90° apart.", "Up to 12 eV, the mean ε₂, smoothed by 0.1 eV, has a peak of 5.8 at 8.4 eV.", "The onsets share the error of HSE06's gap. In our tests on crystals other than halides to which it gave 4 to 6 eV, HSE06 missed 14 measured band gaps by 0.4 eV on average, nearly always too narrow, and 28 edges of absorption by as much, either way."]}, "run_times": {"this_property": ["Our DFT code, HSE06 single point with band energies (48 atoms, 8 k-points, bands at 5 k-points): 7.9 min on 32 vCPUs (AMD EPYC).", "Our DFT code, r²SCAN single point with independent-particle optics (48 atoms, 24 k-points, 12-point k-mesh for the optics, 417 bands, k·p interpolation between the k-points): 81 s on 16 vCPUs (AMD EPYC).", "Our DFT code, r²SCAN single point with independent-particle optics (48 atoms, 24 k-points, 1 k-point for the optics, 138 empty bands): 39 s on 16 vCPUs (AMD EPYC).", "Together these used 4.7 vCPU-hours."]}}